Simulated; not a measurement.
{"formula": "AuSe4S2Br2", "space_group": "P-1", "property": "magnetic ground state among collinear orders", "method": {"name": "r²SCAN+rVV10", "program": "dft", "known_error": "On insulators without a U in our tests, it told rightly whether a magnet has a net moment or is an antiferromagnet in 124 of 135, missed measured ordered moments by 0.4 μB on average, and gave an order to 9 of 22 that really have none. Its competing phases and elements may have used any of our builds. Put on one zero, their energies agreed within 0.13 meV per atom in nine of ten, but about one magnetic run in fifty ended in another state."}, "notes": ["The moments are spins alone, and a site's is that within a sphere whose radius is about 0.4 of its atom's shortest bond.", "A label such as Se2 counts that element's sites, in the structure's order.", "The values with spin–orbit coupling rest on a further run, with no atom moved and the spins started along c. All the others leave it out."], "caution": "Some of these results are doubtful; see the notes after them.", "values": {"magnetic_order": "antiferromagnetic", "kind_of_order_is_decided_in_this_method": true, "net_moment_μB_per_formula_unit": 0.0, "site_moments_μB": {"Au": [0.3, -0.3], "Se2": [0.06, -0.06], "Br": [0.12, -0.12]}, "with_spin_orbit": {"sizes_of_spin_moments_μB": {"Au": 0.3}}, "without_it_on_the_same_k_points": {"sizes_of_spin_moments_μB": {"Au": 0.3}}, "list_of_orders": [{"order": "the ground state's order (spins opposed in none of the Au–Au pairs at 4.34 Å, all at 7.56 Å and none at 7.89 Å)", "energy_meV_per_magnetic_atom": -16.7}, {"order": "spins opposed in none of the Au–Au pairs at 4.34 Å, all at 7.56 Å and all at 7.89 Å", "energy_meV_per_magnetic_atom": -13.7}, {"order": "spins opposed in all of the Au–Au pairs at 4.34 Å, none at 7.56 Å and all at 7.89 Å", "energy_meV_per_magnetic_atom": -11.4}, {"order": "spins opposed in all of the Au–Au pairs at 4.34 Å, all at 7.56 Å and all at 7.89 Å", "energy_meV_per_magnetic_atom": -7.7}, {"order": "parallel spins", "energy_meV_per_magnetic_atom": 0}]}, "structure": {"cell": {"a": 4.321, "b": 7.555, "c": 7.897, "alpha": 67.32, "beta": 88.76, "gamma": 84.13}, "sites": [["Au", "1a", 0, 0, 0], ["Se", "2i", 0.0783, 0.5231, 0.7575], ["Se", "2i", 0.1671, 0.7238, 0.2973], ["S", "2i", 0.1283, 0.2312, 0.4818], ["Br", "2i", 0.4271, 0.8264, 0.8612]], "relaxed_in": "r²SCAN+rVV10", "starting_structure": "a calculated one, made by putting other elements into a structure from the Materials Project or the Crystallography Open Database and relaxing it with the learned potential PET-OMat"}, "ground_state": {"method": "r²SCAN+rVV10", "program": "dft", "energy_above_hull_meV_per_atom": 51}, "notes_on_the_results": {"notes": ["By their coarse meshes of k-points, the list's energies can be several meV off.", "The crystal's relaxation moved far from the starting structure.", "Spins are parallel out to 4.32 Å, and opposed in all of the Au–Au pairs at 7.55 Å and in none at 7.90 Å. The spins form alternating (010) layers, 6.9 Å apart.", "This is the lowest state found from 13 collinear starts. The list's distances and energies, per Au, are from rougher runs with fewer k-points, on the structure relaxed from parallel spins. With the two compared states relaxed and with the full k-points, this state lies 15.6 meV per Au below parallel spins. The list leaves out further states, from −6.0 up.", "In r²SCAN+rVV10, a gap as narrow as this crystal's is often half the real one, or less."]}}